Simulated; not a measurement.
{"formula": "Ba3Pd4Sb4", "space_group": "Pmmm", "property": "Mössbauer parameters", "of": {"nucleus": "121Sb"}, "method": {"name": "r²SCAN+rVV10", "program": "dft", "known_error": "In our tests its isomer shifts missed 16 measured ones by 0.5 mm/s on average, and its quadrupole couplings missed 83 measured ones of various elements, three of them Sb's, by 10% in the median."}, "notes": ["The parameters are for atoms at rest. Velocities are for the γ ray of 37.13 keV. The coupling is eQVzz, for the ground level's tabulated quadrupole moment Q of −543 mb (Stone, IAEA, INDC(NDS)-0833, 2021). A site's number counts its element's sites in the structure's order.", "The isomer shift is against InSb, from the density at the nucleus by a straight line that is fitted to the measured shifts of 16 sites. In our tests that line put InSb itself at +0.47 mm/s, and not at zero. How well it ranks similar crystals hasn't been tested.", "Spin–orbit coupling is left out, which can move the gradients at and beside Sb. In our tests it moved some heavy elements' by next to nothing, and Bi's in Bi₂Se₃ by over half."], "caution": "The crystal's structure or ground state is in some doubt; see the notes after the results.", "structure": {"cell": {"a": 4.688, "b": 4.688, "c": 13.531}, "sites": [["Ba", "1a", 0, 0, 0], ["Ba", "2r", 0, 0.5, 0.3027], ["Pd", "1c", 0, 0, 0.5], ["Pd", "1h", 0.5, 0.5, 0.5], ["Pd", "2s", 0.5, 0, 0.1934], ["Sb", "2s", 0.5, 0, 0.3898], ["Sb", "2t", 0.5, 0.5, 0.1079]], "relaxed_in": "r²SCAN+rVV10", "starting_structure": "a calculated one from the Open Quantum Materials Database"}, "values": {"sites": {"Sb1": {"isomer_shift_mm_per_s": 1.07, "quadrupole_coupling_mm_per_s": -5.59, "Vzz_1e21_V_per_m2": 12.8, "asymmetry": 0.15, "Vzz_axis": "along c (towards a neighbouring Pd)"}, "Sb2": {"isomer_shift_mm_per_s": 0.85, "quadrupole_coupling_mm_per_s": -14.23, "Vzz_1e21_V_per_m2": 32.5, "asymmetry": 0.27, "Vzz_axis": "along c (towards a neighbouring Sb)"}}, "mean_isomer_shift_mm_per_s": 0.96}, "ground_state": {"method": "r²SCAN+rVV10", "program": "dft", "energy_above_hull_meV_per_atom": 17, "magnetic_order": "none"}, "notes_on_the_results": {"notes": ["By Löwdin's projections, Sb1's valence shell holds 1.51 s and 3.52 p electrons, of which the p orbital along the axis of Vzz holds 1.06 electrons, and the two across it 1.23 each on average; Sb2's valence shell holds 1.52 s and 3.62 p electrons, of which the p orbital along the axis of Vzz holds 0.97 electrons, and the two across it 1.32 each on average. These counts move charge from anions to cations, so they compare only between sites with like neighbours, and to about 0.03 electron. In our tests such counts followed large changes of a gradient, but not always those of about 10%. In a few test crystals an s electron was worth about −19 mm/s of shift, and a p electron +1.", "The remaining notes are on the crystal's structure and ground state.", "The crystal lies 17 meV per atom above another structure of this formula, one from Alexandria in space group C2/m."]}, "run_times": {"this_property": ["r²SCAN+rVV10 single point with electric field gradients, 2 runs (11 atoms): 17 s (324 k-points) and 24 s (600 k-points) on 16 vCPUs (Intel Xeon).", "r²SCAN+rVV10 single point (11 atoms, 324 k-points): 19 s on 16 vCPUs (AMD EPYC).", "Together these used 16 vCPU-minutes."]}}